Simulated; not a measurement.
{"formula": "CaCd2Sb2", "space_group": "P-3m1", "property": "Seebeck coefficient against doping and temperature", "of": {"carriers": "electrons"}, "method": {"name": "Boltzmann equation at a constant relaxation time, on HSE06's bands with spin–orbit coupling, as our own script fitted them to its levels and r²SCAN's", "program": "The DFT code and BoltzTraP2 26.3.1", "known_error": "In our tests on 16 doped crystals with gaps under 1 eV in r²SCAN, it missed 66 measured coefficients by 20 μV/K in the median, and nine in ten by under 70."}, "notes": ["BoltzTraP2 interpolated the bands from 295 k-points that symmetry leaves distinct, and misses further points near the edges by about 2 meV.", "Each mass is that of one parabolic band with as many electrons and the same conductivity or Seebeck coefficient. Those are of the electrons alone, and count the undoped crystal's own among them.", "The values without an axis are for grains of all orientations side by side.", "While one sign of carrier conducts, the coefficient depends on how the relaxation time changes with energy, and not on its length. The second set of values has scattering in proportion to the density of states, which in doped crystals missed measurements by more, nearly always falling short, and sometimes had the wrong sign.", "The highest power factor is sought among the dopings of 10¹⁷ to 10²¹ per cm³ that give the coefficient the carriers' own sign, and leave the Fermi level within 0.5 eV of the gap.", "Doping only moves the Fermi level in the static crystal's bands, which is crude at 10²¹ per cm³. Phonon drag and polarons are left out, and whether the crystal can be so doped or so heated isn't calculated.", "The remaining notes are on the crystal's structure and ground state.", "Without spin–orbit coupling, a narrow gap in r²SCAN+rVV10 of a compound of Sb, Te, Hg or Tl can be too wide as well as too narrow.", "With spin–orbit coupling a gap in r²SCAN+rVV10 is usually too narrow, so it needn't be nearer the real one than the gap without."], "caution": "Some of these results are doubtful; see the notes after them.", "values": {"net_doping_per_cm3": [1e+18, 1e+19, 1e+20, 1e+21], "seebeck_coefficient_microvolt_per_K": {"300 K": [-411, -238, -113, -28], "600 K": [-545, -359, -183, -56], "900 K": [-298, -408, -232, -84]}, "seebeck_coefficient_with_scattering_by_density_of_states_microvolt_per_K": {"300 K": [-288, -112, -54, -5], "600 K": [-413, -240, -105, -17], "900 K": [-58, -293, -151, -32]}, "seebeck_coefficient_by_axis_microvolt_per_K": {"a": {"300 K": [-411, -238, -113, -28], "600 K": [-547, -358, -183, -56], "900 K": [-368, -411, -232, -84]}, "c": {"300 K": [-415, -240, -116, -29], "600 K": [-527, -366, -192, -58], "900 K": [124, -370, -240, -86]}}, "conductivity_over_relaxation_time_1e18_per_ohm_m_s": {"300 K": [0.16, 1.5, 13, 90], "600 K": [0.13, 1.3, 12, 88], "900 K": [0.28, 1.2, 11, 85]}, "conductivity_over_relaxation_time_by_axis_1e18_per_ohm_m_s": {"a": {"300 K": [0.23, 2.1, 17, 120], "600 K": [0.18, 1.8, 16, 120], "900 K": [0.36, 1.6, 15, 120]}, "c": {"300 K": [0.033, 0.31, 2.6, 22], "600 K": [0.028, 0.27, 2.5, 21], "900 K": [0.12, 0.27, 2.4, 20]}}, "undoped_seebeck_coefficient_microvolt_per_K": {"300 K": -246, "600 K": -203, "900 K": -152}, "undoped_seebeck_coefficient_with_scattering_by_density_of_states_microvolt_per_K": {"300 K": 275, "600 K": 114, "900 K": 74}, "undoped_seebeck_coefficient_by_axis_microvolt_per_K": {"a": {"300 K": -325, "600 K": -312, "900 K": -250}, "c": {"300 K": 364, "600 K": 341, "900 K": 273}}, "undoped_conductivity_over_relaxation_time_1e18_per_ohm_m_s": {"300 K": 2.2e-05, "600 K": 0.019, "900 K": 0.25}, "undoped_conductivity_over_relaxation_time_by_axis_1e18_per_ohm_m_s": {"a": {"300 K": 2.9e-05, "600 K": 0.023, "900 K": 0.3}, "c": {"300 K": 7.5e-06, "600 K": 0.0094, "900 K": 0.14}}, "undoped_carriers_of_each_sign_per_cm3": {"300 K": 79000000000000.0, "600 K": 8.8e+16, "900 K": 1.3e+18}, "fermi_level_above_the_conduction_band_bottom_eV": {"300 K": [-0.04, 0.02, 0.12, 0.39], "600 K": [-0.18, -0.05, 0.09, 0.38], "900 K": [-0.29, -0.15, 0.04, 0.36]}, "conductivity_mass_in_electron_masses": {"300 K": [0.17, 0.19, 0.23, 0.31], "600 K": [0.22, 0.22, 0.24, 0.32], "900 K": [0.25, 0.25, 0.26, 0.33]}, "seebeck_mass_in_electron_masses": {"300 K": [0.53, 0.61, 0.9, 0.92], "600 K": [0.79, 0.81, 0.89, 0.95], "900 K": [0.88, 0.88, 0.91, 0.98]}, "highest_power_factor_over_relaxation_time_1e10_W_per_m_K2_s": {"300 K": 16, "600 K": 42, "900 K": 70}, "doping_at_that_power_factor_per_cm3": {"300 K": 1e+20, "600 K": 2e+20, "900 K": 3e+20}, "seebeck_coefficient_at_that_power_factor_microvolt_per_K": {"300 K": -113, "600 K": -142, "900 K": -149}, "gap_of_these_bands_eV": 0.56}, "structure": {"cell": {"a": 4.656, "c": 7.568}, "sites": [["Ca", "1a", 0, 0, 0], ["Cd", "2d", "1/3", "2/3", 0.3706], ["Sb", "2d", "1/3", "2/3", 0.7633]], "relaxed_in": "r²SCAN+rVV10", "starting_structure": "a measured one from the Crystallography Open Database"}, "ground_state": {"method": "r²SCAN+rVV10", "program": "dft", "energy_above_hull_meV_per_atom": 0, "magnetic_order": "none"}, "notes_on_the_results": {"notes": ["The bands are r²SCAN's, corrected by a fit to HSE06's own levels at 47 k-points. Near the edges the fit misses a point that is left out of it by about 6 meV, on average.", "The bands have a gap of 0.56 eV, against a gap of 0.36 eV in r²SCAN with spin–orbit coupling. HSE06 was made self-consistent on a thin k-mesh, which can widen a narrow gap by about 0.05 eV.", "Within 0.3 eV of their bottom, the conduction bands have minima at a point near k = (0, 0, 0.17) (2 valleys) and at M (3 valleys, 0.07 eV higher). Here k is in the reciprocal axes of the conventional cell. Valleys with a barrier of under 15 meV between them count as one.", "The undoped crystal's own electrons and holes change the coefficient by 10 μV/K or more up to 10¹⁹ per cm³ at 900 K, and the second set's often at heavier doping and lower temperature too. Those values hang on the gap, and on giving electrons and holes the same relaxation time.", "The undoped values hang on the gap, and the coefficient above all on the assumption that electrons and holes have the same relaxation time. At 300, 600 and 900 K the two sets disagree even in its sign, so the bands alone don't settle it. At 300 and 600 K they hold only for a perfect crystal, since a real one's defects can outnumber so few carriers. At 300 K the coefficient can be tens of μV/K off, since the sums count no state over 18 kT from the Fermi level."]}, "run_times": {"this_property": ["r²SCAN single point, 2 runs (5 atoms): 6 s (75 k-points) and 8 s (320 k-points) on 4 vCPUs (AMD EPYC).", "r²SCAN single point with band energies, 4 runs (5 atoms, 196 k-points): from 6 s (bands at 12 k-points) to 10 s (bands at 118 k-points) on 4 vCPUs (AMD EPYC), summing to 30 s.", "r²SCAN+SOC single point with band energies, 4 runs (5 atoms, 196 k-points): from 17 s (bands at 48 k-points) to 24 s (bands at 138 k-points) on 16 vCPUs (Intel Xeon), summing to 79 s.", "r²SCAN+SOC single point with band energies, 2 runs (5 atoms, 196 k-points, bands at 7 k-points): 19 to 22 s each on 4 vCPUs (Intel Xeon).", "Gaussian-process model of a hybrid's correction to the bands, 3 runs: 1 s each on 4 vCPUs (AMD EPYC), summing to 3 s.", "HSE06+SOC single point with band energies, 2 runs (5 atoms, 36 k-points, light settings): 60 s (bands at 18 k-points) and 1.7 min (bands at 22 k-points) on 16 vCPUs.", "BoltzTraP2, band interpolation and Boltzmann transport (5 atoms, 6 bands, 295 irreducible k-points): 17 s on 4 vCPUs (AMD EPYC).", "BoltzTraP2, band interpolation and search for valleys (5 atoms, 6 bands, 295 irreducible k-points): 15 s on 4 vCPUs (AMD EPYC).", "Together these used 73 vCPU-minutes."]}}